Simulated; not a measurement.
{"formula": "AgF", "space_group": "P6_3/mmc", "property": "Seebeck coefficient against doping and temperature", "of": {"carriers": "electrons"}, "method": {"name": "Boltzmann equation at a constant relaxation time, on r²SCAN's bands with spin–orbit coupling", "program": "The DFT code and BoltzTraP2 26.3.1", "known_error": "In our tests on 18 doped crystals with gaps under 1 eV in r²SCAN, it missed 76 measured coefficients by 24 μV/K in the median, and nine in ten by under 100."}, "notes": ["BoltzTraP2 interpolated the bands from 142 k-points that symmetry leaves distinct, and misses further points near the edges by about 1 meV.", "The undoped values hang on the gap, and the coefficient above all on the assumption that electrons and holes have the same relaxation time.", "Each mass is that of one parabolic band with as many electrons and the same conductivity or Seebeck coefficient. Those are of the electrons alone, and count the undoped crystal's own among them.", "The values without an axis are for grains of all orientations side by side.", "While one sign of carrier conducts, the coefficient depends on how the relaxation time changes with energy, and not on its length. The second set of values has scattering in proportion to the density of states, which in doped crystals missed measurements by more, nearly always falling short, and sometimes had the wrong sign.", "Doping only moves the Fermi level in the static crystal's bands, which is crude at 10²¹ per cm³. Phonon drag and polarons are left out, and whether the crystal can be so doped or so heated isn't calculated.", "The remaining notes are on the crystal's structure and ground state.", "r²SCAN puts Cu's and Ag's filled d levels too high, so such a compound's gap is typically 1 to 2 eV too narrow, and can close."], "caution": "Some of these results are doubtful; see the notes after them.", "structure": {"cell": {"a": 3.155, "c": 6.577}, "sites": [["Ag", "2c", "1/3", "2/3", 0.25], ["F", "2a", 0, 0, 0]], "relaxed_in": "r²SCAN", "starting_structure": "a calculated one from the Materials Cloud three-dimensional crystals database, as copied in the data set Massive Atomic Diversity"}, "values": {"net_doping_per_cm3": [1e+18, 1e+19, 1e+20, 1e+21], "seebeck_coefficient_microvolt_per_K": {"300 K": [-183, -180, -59, null], "600 K": [-102, -112, -103, null], "900 K": [-88, -91, -104, null]}, "seebeck_coefficient_with_scattering_by_density_of_states_microvolt_per_K": {"300 K": [-231, -147, -38, null], "600 K": [-142, -134, -74, null], "900 K": [-114, -112, -87, null]}, "seebeck_coefficient_by_axis_microvolt_per_K": {"a": {"300 K": [-241, -184, -58, null], "600 K": [-151, -150, -104, null], "900 K": [-125, -125, -116, null]}, "c": {"300 K": [-86, -172, -61, null], "600 K": [-24, -49, -102, null], "900 K": [-28, -35, -84, null]}}, "conductivity_over_relaxation_time_1e18_per_ohm_m_s": {"300 K": [0.25, 0.7, 6.3, null], "600 K": [2.3, 2.5, 6.5, null], "900 K": [6.1, 6.2, 8.6, null]}, "conductivity_over_relaxation_time_by_axis_1e18_per_ohm_m_s": {"a": {"300 K": [0.23, 0.7, 6.2, null], "600 K": [2.1, 2.4, 6.3, null], "900 K": [5.6, 5.8, 8.3, null]}, "c": {"300 K": [0.28, 0.7, 6.5, null], "600 K": [2.7, 2.9, 6.7, null], "900 K": [7.1, 7.2, 9.3, null]}}, "undoped_seebeck_coefficient_microvolt_per_K": {"300 K": -158, "600 K": -100, "900 K": -87}, "undoped_seebeck_coefficient_with_scattering_by_density_of_states_microvolt_per_K": {"300 K": -243, "600 K": -142, "900 K": -114}, "undoped_seebeck_coefficient_by_axis_microvolt_per_K": {"a": {"300 K": -238, "600 K": -150, "900 K": -125}, "c": {"300 K": -33, "600 K": -21, "900 K": -27}}, "undoped_conductivity_over_relaxation_time_1e18_per_ohm_m_s": {"300 K": 0.22, "600 K": 2.3, "900 K": 6.0}, "undoped_conductivity_over_relaxation_time_by_axis_1e18_per_ohm_m_s": {"a": {"300 K": 0.2, "600 K": 2.1, "900 K": 5.5}, "c": {"300 K": 0.26, "600 K": 2.7, "900 K": 7.0}}, "undoped_carriers_of_each_sign_per_cm3": {"300 K": 2.8e+18, "600 K": 3.2e+19, "900 K": 8.8e+19}, "fermi_level_above_the_conduction_band_bottom_eV": {"300 K": [-0.01, 0.03, 0.18, null], "600 K": [0.05, 0.06, 0.17, null], "900 K": [0.13, 0.13, 0.19, null]}, "conductivity_mass_in_electron_masses": {"300 K": [0.42, 0.43, 0.45, null], "600 K": [0.44, 0.44, 0.45, null], "900 K": [0.46, 0.46, 0.47, null]}, "seebeck_mass_in_electron_masses": {"300 K": [0.42, 0.42, 0.43, null], "600 K": [0.43, 0.43, 0.43, null], "900 K": [0.43, 0.43, 0.43, null]}, "highest_power_factor_over_relaxation_time_1e10_W_per_m_K2_s": {"300 K": 2.6, "600 K": 6.9, "900 K": 12}, "doping_at_that_power_factor_per_cm3": {"300 K": 3e+19, "600 K": 1e+20, "900 K": 3e+20}, "seebeck_coefficient_at_that_power_factor_microvolt_per_K": {"300 K": -122, "600 K": -98, "900 K": -87}, "with_a_coefficient_of_at_least_100_microvolt_per_K": {"highest_power_factor_over_relaxation_time_1e10_W_per_m_K2_s": {"600 K": 6.9, "900 K": 11}, "doping_at_that_power_factor_per_cm3": {"600 K": 1e+20, "900 K": 2e+20}, "seebeck_coefficient_at_that_power_factor_microvolt_per_K": {"600 K": -100, "900 K": -100}}, "gap_of_these_bands_eV": 0.15}, "ground_state": {"method": "r²SCAN", "program": "dft", "energy_above_hull_meV_per_atom": 0, "magnetic_order": "none"}, "notes_on_the_results": {"notes": ["The undoped crystal's own electrons and holes change the coefficient by 10 μV/K or more up to 10¹⁹ per cm³ at 300 K, up to 10¹⁹ at 600 K and up to 10²⁰ at 900 K, and the second set's often at heavier doping and lower temperature too. Those values hang on the gap, and on giving electrons and holes the same relaxation time. r²SCAN usually makes a gap too narrow. HSE06 gives these bands a gap of 1.43 eV.", "The bands have a gap of 0.15 eV, against a gap of 0.24 eV without spin–orbit coupling.", "Within 0.3 eV of their bottom, the conduction bands have minima at Γ (one valley).", "A null Seebeck coefficient at one doping is where the Fermi level would lie over 0.5 eV beyond the gap, which wasn't calculated.", "The highest power factor is sought among the dopings of 10¹⁷ to 10²¹ per cm³ that give the coefficient the carriers' own sign, and leave the Fermi level within 0.5 eV of the gap. At 600 and 900 K its coefficient is under 100 μV/K in size, so the carriers' own conduction of heat would leave a poor thermoelectric."]}, "run_times": {"this_property": ["r²SCAN+SOC single point with band energies, 3 runs (4 atoms, 405 k-points): from 9 s (bands at 6 k-points) to 12 s (bands at 76 k-points) on 4 vCPUs (AMD EPYC), summing to 32 s.", "BoltzTraP2, band interpolation and Boltzmann transport (4 atoms, 8 bands, 142 irreducible k-points): 10 s on 4 vCPUs (AMD EPYC).", "BoltzTraP2, band interpolation and search for valleys (4 atoms, 8 bands, 142 irreducible k-points): 4 s on 4 vCPUs (AMD EPYC).", "Together these used 3.1 vCPU-minutes."]}}